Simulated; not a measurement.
{"material": "amorphous Ti₀.₇Al₀.₃O₁.₈₅ on InGaP₂", "family": "amorphous insulators on silicon, germanium and other cubic channels", "design": {"channel": "InGaP2", "host": "Ti", "guest": "Al", "share": 0.3, "nitrogen": 0}, "what": "one cell of amorphous Ti₀.₇Al₀.₃O₁.₈₅", "formula": "Al12Ti28O74", "method": "Quenched from the melt with the learned potential PET-MAD, which also gave the vibrations, and relaxed with its cell in r²SCAN (our DFT code). The gap with vibrations is from one snapshot, so its difference from the gap at rest is noisy. A gap is at Γ. It passes over one filled level for every 20 anions, and up to as many empty ones that are spread over fewer than ten atoms. Our DFT code is version 0.2.0, and VASP is version 6.6.1, in our patched build r10. PET-MAD gives forces in two ways, as the gradient of its energy and by a quicker direct prediction, which needn't agree with it. This cell was quenched with the gradient, and the glasses in the method's own check against measurements with the direct forces. The optical permittivity is from r²SCAN in VASP.", "check_against_measurements": {"summary": "This method failed its check, against internal photoemission from one group on 12 channels and photoemission from seven groups on silicon. Between channels, a change in the insulator's conduction edge over the channel's valence edge was 0.68 eV off (root mean square), where 0.5 was allowed and predicting no change gives 0.70. A change of insulator was 0.69 eV off for electrons, against 0.64, and 0.87 for holes, against 0.92. Without silica, both were about twice as far off as predicting no change. Against internal photoemission, the conduction edges of insulators other than silica lay 0.5 eV too low on silicon, on average, and 0.5 eV too high on germanium. Barriers for holes were 0.7 eV too high on average, and Al₂O₃'s and HfO₂'s on silicon 0.9 to 2.3 eV too high. Nine of the alloy channels weren't compared, SiGe among them. The channel's gap, which the barrier for electrons subtracts, is unchecked, as are the density, the permittivity and the bonds.", "properties": {}}, "caveats": ["By our own rule, a cell is partly crystallised if its cations' strongest Bragg peak is over half a perfect crystal's. Glassy ones have 0.15 to 0.4 of it, and some lie between.", "The hybrid's gaps of these glasses can miss those of real films by about 2 eV either way. Silica's is 9.9 eV against a measured 8.9 (Afanas'ev and Stesmans, 2000)."], "quench_ps": 14.1, "partly_crystallised": false, "density_g_cm3": 3.024, "optical_permittivity_zz": 3.693, "gap_ev": {"r2scan": 3.415, "hse06": 4.612, "dielectric_dependent_pbe0": 5.582, "dielectric_dependent_pbe0_with_vibrations": 5.175}, "cations": {"Al": {"anions_around": 4.333, "median_bond_angstrom": 1.784}, "Ti": {"anions_around": 5.143, "median_bond_angstrom": 1.889}}, "largest_force_left_ev_angstrom": 0.05, "structure_from_learned_potential": {"lattice_angstrom": [[11.679, 0.0, 0.0], [0.0, 11.679, 0.0], [0.0, 0.0, 11.679]], "sites_fractional": [["O", 0.1468, 0.0201, 0.7524], ["O", 0.392, 0.3008, 0.7857], ["O", 0.0876, 0.5243, 0.0016], ["Ti", 0.7315, 0.5361, 0.0672], ["O", 0.3528, 0.6105, 0.6946], ["Ti", 0.4234, 0.1969, 0.9013], ["Ti", 0.4867, 0.1406, 0.5179], ["O", 0.9052, 0.9448, 0.9178], ["Ti", 0.8234, 0.1401, 0.4516], ["O", 0.9847, 0.1171, 0.4597], ["O", 0.8314, 0.5653, 0.1898], ["O", 0.3707, 0.9482, 0.9551], ["O", 0.8059, 0.9199, 0.1008], ["O", 0.1419, 0.2013, 0.6195], ["O", 0.4223, 0.23, 0.1933], ["Ti", 0.8203, 0.7732, 0.1283], ["Al", 0.2762, 0.9131, 0.0747], ["Ti", 0.2079, 0.8018, 0.4955], ["O", 0.9065, 0.7687, 0.2778], ["Ti", 0.0593, 0.4284, 0.1497], ["O", 0.3635, 0.0811, 0.7828], ["Al", 0.2101, 0.5633, 0.6299], ["Al", 0.1631, 0.2453, 0.9773], ["Ti", 0.1336, 0.6603, 0.0718], ["O", 0.5684, 0.8658, 0.3992], ["O", 0.3713, 0.2309, 0.5591], ["O", 0.7531, 0.5489, 0.6803], ["O", 0.7606, 0.0237, 0.7938], ["Ti", 0.8116, 0.6221, 0.3388], ["O", 0.0361, 0.1665, 0.0012], ["O", 0.6407, 0.3796, 0.568], ["O", 0.7951, 0.7924, 0.7126], ["Al", 0.2611, 0.969, 0.8403], ["O", 0.1603, 0.7174, 0.6176], ["O", 0.2825, 0.8298, 0.7689], ["O", 0.5054, 0.3229, 0.988], ["Ti", 0.401, 0.4637, 0.7677], ["O", 0.7521, 0.6822, 0.0163], ["Al", 0.6758, 0.4213, 0.7089], ["O", 0.5907, 0.5128, 0.1366], ["O", 0.2737, 0.4215, 0.6572], ["Al", 0.711, 0.1523, 0.7207], ["O", 0.1324, 0.5727, 0.7639], ["O", 0.3668, 0.7917, 0.5528], ["O", 0.1118, 0.7321, 0.3848], ["Ti", 0.2682, 0.2668, 0.6732], ["Ti", 0.0545, 0.1058, 0.3218], ["Al", 0.5629, 0.5421, 0.2845], ["Al", 0.3402, 0.6337, 0.9647], ["O", 0.1983, 0.8003, 0.1594], ["O", 0.4558, 0.6425, 0.2935], ["O", 0.2063, 0.7043, 0.9313], ["Ti", 0.9167, 0.2063, 0.0824], ["O", 0.7959, 0.2858, 0.3935], ["Ti", 0.8881, 0.9049, 0.7565], ["Ti", 0.0584, 0.8066, 0.2565], ["O", 0.1648, 0.938, 0.9687], ["O", 0.5478, 0.4743, 0.7708], ["O", 0.3174, 0.827, 0.3536], ["O", 0.1752, 0.5326, 0.4874], ["O", 0.1911, 0.1768, 0.3226], ["O", 0.6854, 0.5334, 0.3745], ["O", 0.2995, 0.6163, 0.11], ["O", 0.4121, 0.0575, 0.3855], ["Ti", 0.422, 0.7554, 0.6981], ["Al", 0.16, 0.4741, 0.8749], ["O", 0.3165, 0.4991, 0.9004], ["O", 0.7612, 0.736, 0.4721], ["O", 0.4538, 0.9857, 0.5771], ["O", 0.2899, 0.0212, 0.1743], ["O", 0.1569, 0.3275, 0.8508], ["Ti", 0.757, 0.0017, 0.9601], ["O", 0.5748, 0.1388, 0.9009], ["Al", 0.1555, 0.7323, 0.7777], ["O", 0.0662, 0.4081, 0.3059], ["Ti", 0.7181, 0.6867, 0.6284], ["O", 0.2957, 0.175, 0.9789], ["O", 0.9502, 0.9773, 0.641], ["Ti", 0.0759, 0.5464, 0.375], ["O", 0.5971, 0.1988, 0.4311], ["O", 0.7744, 0.9959, 0.3934], ["O", 0.065, 0.9528, 0.2866], ["O", 0.5042, 0.8833, 0.7845], ["O", 0.5727, 0.1276, 0.6648], ["Ti", 0.4933, 0.8511, 0.9467], ["O", 0.1653, 0.3354, 0.0997], ["O", 0.7842, 0.1553, 0.9973], ["Ti", 0.3291, 0.1297, 0.2659], ["O", 0.927, 0.5666, 0.4206], ["Ti", 0.6573, 0.3493, 0.4227], ["O", 0.7054, 0.7541, 0.2459], ["O", 0.9428, 0.1522, 0.2264], ["O", 0.0276, 0.8086, 0.813], ["O", 0.0021, 0.7731, 0.0701], ["O", 0.4585, 0.7013, 0.9062], ["Ti", 0.4292, 0.9035, 0.4415], ["Ti", 0.7199, 0.8528, 0.3722], ["Ti", 0.0912, 0.0493, 0.6176], ["Al", 0.4863, 0.0181, 0.7222], ["O", 0.7935, 0.1554, 0.5956], ["Al", 0.032, 0.8714, 0.9524], ["O", 0.534, 0.3947, 0.3122], ["O", 0.1718, 0.9472, 0.5218], ["O", 0.4167, 0.8197, 0.1116], ["O", 0.6285, 0.9147, 0.9778], ["O", 0.5675, 0.7121, 0.6489], ["O", 0.7092, 0.2902, 0.7867], ["Ti", 0.3554, 0.7307, 0.2201], ["Ti", 0.5281, 0.3355, 0.155], ["O", 0.7283, 0.4232, 0.9619], ["O", 0.9277, 0.3587, 0.0985], ["Ti", 0.6603, 0.2756, 0.958], ["O", 0.0867, 0.598, 0.2112], ["O", 0.661, 0.2743, 0.1277]]}, "structure_after_r2scan": {"lattice_angstrom": [[11.532, 0.03, -0.018], [0.03, 11.562, 0.133], [-0.018, 0.133, 11.731]], "sites_fractional": [["O", 0.1354, 0.0173, 0.7506], ["O", 0.3995, 0.2943, 0.7878], ["O", 0.0801, 0.5263, 0.0079], ["Ti", 0.7372, 0.5359, 0.069], ["O", 0.3495, 0.6059, 0.6961], ["Ti", 0.4285, 0.1908, 0.9071], ["Ti", 0.5, 0.1403, 0.506], ["O", 0.9007, 0.9483, 0.9167], ["Ti", 0.818, 0.1499, 0.4474], ["O", 0.9852, 0.1184, 0.4654], ["O", 0.8328, 0.556, 0.1951], ["O", 0.3733, 0.9583, 0.9469], ["O", 0.8006, 0.9332, 0.1015], ["O", 0.1586, 0.1944, 0.6125], ["O", 0.4212, 0.2342, 0.1895], ["Ti", 0.8174, 0.7839, 0.1274], ["Al", 0.2789, 0.9187, 0.0687], ["Ti", 0.2057, 0.7991, 0.4981], ["O", 0.9055, 0.7687, 0.2744], ["Ti", 0.0611, 0.4278, 0.1569], ["O", 0.3555, 0.0861, 0.7693], ["Al", 0.2073, 0.5564, 0.6351], ["Al", 0.1613, 0.2437, 0.9952], ["Ti", 0.1299, 0.6617, 0.0728], ["O", 0.5679, 0.8659, 0.3974], ["O", 0.3891, 0.2399, 0.5438], ["O", 0.7554, 0.546, 0.6745], ["O", 0.7585, 0.0258, 0.7892], ["Ti", 0.8134, 0.6228, 0.3374], ["O", 0.0447, 0.1532, 0.0399], ["O", 0.6328, 0.3782, 0.5687], ["O", 0.7902, 0.7895, 0.7156], ["Al", 0.2565, 0.9694, 0.8337], ["O", 0.1556, 0.7149, 0.6197], ["O", 0.2785, 0.8289, 0.7678], ["O", 0.5098, 0.3213, 0.9857], ["Ti", 0.3975, 0.4596, 0.7741], ["O", 0.7566, 0.6838, 0.0196], ["Al", 0.6716, 0.4224, 0.7063], ["O", 0.5918, 0.5125, 0.1351], ["O", 0.2723, 0.4123, 0.6658], ["Al", 0.7127, 0.1551, 0.7146], ["O", 0.1276, 0.5692, 0.7675], ["O", 0.3653, 0.7924, 0.5523], ["O", 0.1101, 0.7332, 0.386], ["Ti", 0.2889, 0.2528, 0.6632], ["Ti", 0.048, 0.1084, 0.3261], ["Al", 0.5621, 0.54, 0.2819], ["Al", 0.3375, 0.6299, 0.9646], ["O", 0.1979, 0.8044, 0.1569], ["O", 0.4543, 0.6414, 0.2906], ["O", 0.2028, 0.7025, 0.9316], ["Ti", 0.9131, 0.2014, 0.0969], ["O", 0.807, 0.3056, 0.4003], ["Ti", 0.8843, 0.9039, 0.7561], ["Ti", 0.0604, 0.8092, 0.256], ["O", 0.1651, 0.9394, 0.9643], ["O", 0.5465, 0.4762, 0.7735], ["O", 0.3171, 0.8268, 0.3498], ["O", 0.1807, 0.5319, 0.4908], ["O", 0.1877, 0.1775, 0.3201], ["O", 0.6827, 0.5359, 0.3756], ["O", 0.2988, 0.6168, 0.1099], ["O", 0.4195, 0.0625, 0.3769], ["Ti", 0.4208, 0.7518, 0.6989], ["Al", 0.1503, 0.471, 0.8826], ["O", 0.3106, 0.4939, 0.9052], ["O", 0.7634, 0.7375, 0.4713], ["O", 0.4514, 0.9899, 0.5687], ["O", 0.2934, 0.0223, 0.1711], ["O", 0.1349, 0.3254, 0.873], ["Ti", 0.7494, 0.008, 0.9536], ["O", 0.5836, 0.1301, 0.9119], ["Al", 0.1509, 0.7299, 0.7782], ["O", 0.0648, 0.4068, 0.3129], ["Ti", 0.7189, 0.687, 0.6255], ["O", 0.2978, 0.1767, 0.9819], ["O", 0.9444, 0.9699, 0.6348], ["Ti", 0.0784, 0.5459, 0.3787], ["O", 0.6244, 0.1914, 0.4279], ["O", 0.7764, 0.9978, 0.3947], ["O", 0.0616, 0.9562, 0.2857], ["O", 0.5011, 0.8842, 0.7775], ["O", 0.5738, 0.1265, 0.6605], ["Ti", 0.4916, 0.8495, 0.9388], ["O", 0.1733, 0.3374, 0.1134], ["O", 0.7935, 0.1613, 0.9907], ["Ti", 0.3266, 0.1328, 0.2616], ["O", 0.9288, 0.5691, 0.4239], ["Ti", 0.6628, 0.3575, 0.4241], ["O", 0.7044, 0.7565, 0.2446], ["O", 0.9195, 0.1558, 0.2479], ["O", 0.0228, 0.8075, 0.8156], ["O", 0.9994, 0.7774, 0.0709], ["O", 0.4536, 0.699, 0.8996], ["Ti", 0.4266, 0.9046, 0.4356], ["Ti", 0.722, 0.8559, 0.3708], ["Ti", 0.0862, 0.0477, 0.6122], ["Al", 0.4799, 0.019, 0.7121], ["O", 0.7986, 0.1621, 0.5932], ["Al", 0.0295, 0.8748, 0.9507], ["O", 0.5379, 0.3903, 0.3105], ["O", 0.1708, 0.9473, 0.5202], ["O", 0.4153, 0.8204, 0.1027], ["O", 0.6324, 0.9004, 0.9689], ["O", 0.5657, 0.71, 0.6461], ["O", 0.7071, 0.2902, 0.7854], ["Ti", 0.3544, 0.7322, 0.2159], ["Ti", 0.5338, 0.3352, 0.1525], ["O", 0.735, 0.4239, 0.9629], ["O", 0.9314, 0.3544, 0.1028], ["Ti", 0.6681, 0.2768, 0.9566], ["O", 0.0908, 0.599, 0.2155], ["O", 0.6664, 0.2685, 0.1289]]}, "run_times": ["r²SCAN and HSE06 on the channel's crystal in our DFT code (8 atoms): 85 s on 16 vCPUs (Intel Xeon).", "melt and quench of the insulator on the channel with PET-MAD, 10 runs (234 atoms): 508 to 1,256 s each on 16 vCPUs (AMD EPYC, Intel Xeon).", "r²SCAN relaxation of the stack in our DFT code, 10 runs (234 atoms): 165 to 894 s each on 16 vCPUs (AMD EPYC, Intel Xeon).", "melt, quench and vibrations of the glass with PET-MAD, on its energy's gradient, 6 runs (114 atoms): 4,438 to 4,756 s each on 4 vCPUs (AMD EPYC).", "r²SCAN relaxation of the glass in our DFT code, 6 runs (114 atoms): 216 to 550 s each on 16 vCPUs (AMD EPYC, Intel Xeon).", "levels of the glass in our DFT code, once with HSE06 and twice with dielectric-dependent PBE0, 6 runs (114 atoms): 362 to 529 s each on 16 vCPUs (AMD EPYC, Intel Xeon)."]}